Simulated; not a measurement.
{"formula": "Y8CP3Se4", "space_group": "R-3m", "property": "Bader charges", "method": {"name": "r²SCAN, with Bader's analysis of the density", "program": "our DFT code", "known_error": "In our tests on over 100 crystals, our DFT code's and VASP's mean charges of an element differed by 0.01 e in the median, and by about 0.3 e at most, in perchlorates, where our DFT code's match a calculation with all the electrons."}, "notes": ["Sites are numbered by element in the order of the structure's list, and are given only where an element's atoms differ by 0.05 e or more.", "A Bader charge is not an oxidation state: in a salt it's usually smaller, and in an alloy it also counts how the atoms share the space.", "Our own script averages the atoms' charges, and gives any maximum of the density on a bond between two like atoms of a non-metal or metalloid to those atoms.", "Electrons between the atoms, as in an electride, count as an atom's unless the density has a maximum there."], "structure": {"cell": {"a": 7.946, "c": 19.908}, "sites": [["Y", "6c", 0, 0, 0.2566], ["Y", "18h", 0.1568, 0.8432, 0.0728], ["C", "3a", 0, 0, 0], ["P", "9e", 0.5, 0, 0], ["Se", "3b", 0, 0, 0.5], ["Se", "9d", 0.5, 0, 0.5]], "relaxed_in": "r²SCAN", "starting_structure": "a calculated one from the Alexandria database"}, "values": {"mean_charges_e": {"Y": 1.8, "C": -2.37, "P": -2.03, "Se": -1.49}, "charges_of_unlike_sites_e": {"Se1": -1.44, "Se2": -1.51}, "mean_basin_volumes_Å3": {"Y": 15.3, "C": 23.3, "P": 30.0, "Se": 31.8}}, "ground_state": {"method": "r²SCAN", "program": "our DFT code", "energy_above_hull_meV_per_atom": 10, "magnetic_order": "none"}, "run_times": {"this_property": ["Our DFT code, r²SCAN single point with Bader charges (16 atoms, 700 k-points): 24 s on 16 vCPUs (AMD EPYC)."]}}